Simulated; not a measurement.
{"formula": "Ca2Rh3IrP4", "space_group": "P-4m2", "property": "Mössbauer parameters", "of": {"nucleus": "193Ir"}, "method": {"name": "r²SCAN", "program": "dft", "known_error": "These runs use's own PAW data, which differ from the ground state's."}, "notes": ["Spin–orbit coupling is left out, which can move the gradients at and beside Ir. In our tests it moved some heavy elements' by next to nothing, and Bi's in Bi₂Se₃ by over half."], "values": {"sites": {"Ir": {"isomer_shift_mm_per_s": -0.68, "quadrupole_splitting_mm_per_s": -0.71, "Vzz_1e21_V_per_m2": -4.63, "asymmetry": 0, "Vzz_axis": "along c"}}}, "structure": {"cell": {"a": 4.091, "c": 9.576}, "sites": [["Ca", "2g", 0, 0.5, 0.2612], ["Rh", "1a", 0, 0, 0], ["Rh", "2g", 0, 0.5, 0.6167], ["Ir", "1b", 0.5, 0.5, 0], ["P", "1c", 0.5, 0.5, 0.5], ["P", "1d", 0, 0, 0.5], ["P", "2g", 0, 0.5, 0.8632]], "relaxed_in": "r²SCAN", "starting_structure": "a calculated one from the Alexandria database"}, "ground_state": {"method": "r²SCAN", "program": "dft", "energy_above_hull_meV_per_atom": 88, "magnetic_order": "none"}, "notes_on_the_results": {"notes": ["The parameters are for atoms at rest. Velocities are for the γ ray of 73 keV. The splitting has the sign of eQVzz, for the ground level's tabulated quadrupole moment Q of +751 mb (Stone, IAEA, INDC(NDS)-0833, 2021).", "By Löwdin's projections in the DFT code, Ir's d orbitals hold 8.07 electrons, and dxy + dx²−y² − (dxz + dyz)/2 − dz² is −0.19, with z along the axis of Vzz. These counts move charge from anions to cations, so they compare only between sites with like neighbours, and to about 0.03 electron. A positive imbalance makes Vzz more positive, but uneven p orbitals, which aren't counted, often outweigh it.", "The isomer shift is against Ir metal, from the density at the nucleus by a straight line that is fitted to the measured shifts of 7 sites. So few sites make the known error itself unsure, and five of them are complex ions, which we calculated in salts of our own choice."]}, "run_times": {"this_property": ["r²SCAN single point with electric field gradients (10 atoms, 2,352 k-points): 2.1 min on 4 vCPUs (Intel Xeon).", "r²SCAN single point with electric field gradients on a coarser k-mesh as a check (10 atoms, 1,152 k-points): 82 s on 4 vCPUs (Intel Xeon).", "r²SCAN single point (10 atoms, 576 k-points): 31 s on 4 vCPUs (AMD EPYC).", "Together these used 16 vCPU-minutes."]}}